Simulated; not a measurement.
{"formula": "FrAgNpSe3", "space_group": "Cmcm", "property": "electric field gradients and quadrupole couplings", "method": {"name": "r²SCAN+rVV10", "program": "dft", "known_error": "In our tests on 74 crystals, none a known magnet or with a U, 83 quadrupole couplings lay typically 10% from the measured ones, but small ones can be far off, and in four salts with nearly degenerate d orbitals Fe's Mössbauer splittings were mostly 1.6 to 3 times too large."}, "notes": ["The gradients are for atoms at rest. Vzz is the tensor's principal value of largest size. A site's number counts its element's sites in the structure's order.", "Spin–orbit coupling is left out, which can move the gradients at and beside Np. In our tests it moved some heavy elements' by next to nothing, and Bi's in Bi₂Se₃ by over half.", "We haven't compared a gradient at Fr with measurement, so the known error doesn't cover it.", "The gradients are those of the magnetic state, whose order, uneven filling of the orbitals or slight distortion can give a site a gradient or an asymmetry that the structure's symmetry forbids. Where it makes a site's atoms differ, the largest is given.", "The remaining notes are on the crystal's structure and ground state.", "Nearly all the compounds of Fr from which the hull is built are copies of like elements' compounds, so a missing competing phase is likelier than usual.", "A partly filled 5f shell has several states in r²SCAN, and a calculation can end in one that is up to 0.1 eV per atom above the lowest, with another gap and another ranking of the magnetic orders.", "The ground state's moments on neptunium are the spins alone, without the orbital moments that spin–orbit coupling brings. The real moments on neptunium, and their order, may be quite different, or they may vanish.", "r²SCAN puts the filled 5f levels of neptunium too high and the empty ones too low, so the real gap may be much wider than r²SCAN's.", "With spin–orbit coupling a gap in r²SCAN+rVV10 is usually too narrow, so it needn't be nearer the real one than the gap without.", "r²SCAN+rVV10 can choose the wrong magnetic order, or give one to a crystal that really has none."], "caution": "Some of these results are doubtful; see the notes after them.", "structure": {"cell": {"a": 4.241, "b": 15.947, "c": 10.857}, "sites": [["Fr", "4c", 0, 0.255, 0.25], ["Ag", "4c", 0, 0.5418, 0.25], ["Np", "4a", 0, 0, 0], ["Se", "4c", 0, 0.9429, 0.25], ["Se", "8f", 0, 0.3821, 0.5389]], "relaxed_in": "r²SCAN+rVV10", "starting_structure": "a guess, made by putting other elements into another crystal's structure, with its cell estimated from like compounds, by learned potentials and a fit to DFT's volumes"}, "values": {"sites": {"Fr": {"Vzz_1e21_V_per_m2": 15.8, "asymmetry": 0.19}, "Ag": {"Vzz_1e21_V_per_m2": -2.82, "asymmetry": 0.54, "Vzz_axis": "along c"}, "Np": {"Vzz_1e21_V_per_m2": null}, "Se1": {"Vzz_1e21_V_per_m2": 6.38, "asymmetry": 0.8}, "Se2": {"Vzz_1e21_V_per_m2": 9.85, "asymmetry": 0.26}}}, "ground_state": {"method": "r²SCAN+rVV10", "program": "dft", "energy_above_hull_meV_per_atom": 0, "magnetic_order": "antiferromagnetic"}, "notes_on_the_results": {"notes": ["In 10²¹ V/m², Vzz comes out as −10.7 (asymmetry 1.00) at Np. That isn't given as a value, since the f shell may be partly filled, and this calculation can't be relied on for which of its orbitals are filled.", "By Löwdin's projections, Ag's d orbitals hold 9.81 electrons, and dxy + dx²−y² − (dxz + dyz)/2 − dz² is +0.05, with z along the axis of Vzz. These counts move charge from anions to cations, so they compare only between sites with like neighbours, and to about 0.03 electron. A positive imbalance makes Vzz more positive, but uneven p orbitals, which aren't counted, often outweigh it.", "Where the asymmetry is near 1, Vzz's sign and axis say little.", "The remaining notes are on the crystal's structure and ground state.", "The ground state's band edges weren't searched for again with spin–orbit coupling, so its gap with that may be too wide."]}, "run_times": {"this_property": ["r²SCAN+rVV10 single point with electric field gradients (24 atoms, 60 k-points, spin-polarised): 3.6 min on 16 vCPUs (Intel Xeon).", "r²SCAN+rVV10 single point (24 atoms, 60 k-points, spin-polarised): 2.5 min on 16 vCPUs (Intel Xeon).", "Together these used 98 vCPU-minutes."]}}